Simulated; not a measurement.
{"formula": "ZnSc4N3", "space_group": "P6_3/mmc", "property": "phonon-limited electrical resistivity", "method": {"name": "An attempt at harmonic phonons and their coupling to each spin's electrons by linear response in PBEsol, without spin–orbit coupling, and then at the Boltzmann equation with the spins held as they came out, whose result our own script scales to the converged plasma energies", "program": "dft"}, "notes": ["Magnons and disorder of the spins are left out. They add to the resistivity and mix the two spins' currents, the more so the nearer the ordering temperature is, which isn't calculated here.", "These numbers are for spins that are held in order, which can itself make directions differ. If the real crystal orders only below 300 K, or not at all, then at 300 K its current isn't polarised, and any disordered moments may scatter more than the phonons do.", "It's in PBEsol since we don't run r²SCAN's linear response on magnets."], "caution": "Some of these results are doubtful; see the notes after them.", "values": {"resistivity_300K_microohm_cm": null}, "structure": {"cell": {"a": 3.19, "c": 24.659}, "sites": [["Zn", "2c", "1/3", "2/3", 0.25], ["Sc", "4e", 0, 0, 0.1547], ["Sc", "4f", "1/3", "2/3", 0.0514], ["N", "2a", 0, 0, 0], ["N", "4f", "1/3", "2/3", 0.6071]], "relaxed_in": "r²SCAN", "starting_structure": "a calculated one from the Open Quantum Materials Database"}, "ground_state": {"method": "r²SCAN", "program": "dft", "energy_above_hull_meV_per_atom": 68, "magnetic_order": "ferromagnetic", "kind_of_order_is_decided_in_this_method": false}, "notes_on_the_results": {"notes": ["No value is given. Its moments change by 100% with the smearing and k-points of the linear response, so they are too fragile for it.", "Its Fermi surface has features that are too fine for the mesh. The run's numbers follow all the same. They may be far off.", "The DFT code relaxed the crystal again in PBEsol, starting from the ground state's magnetic order, where its volume is 2.1% smaller. The moments within its atoms' spheres are 26% above the ground state's, and its net moment is 0.36 μB per formula unit, against the ground state's 0.29. Linear response gave its harmonic phonons and their coupling to each spin's electrons, on a mesh that stands for a supercell 13 Å wide.", "With the spins held as they came out, the Boltzmann equation gives a perfect crystal 58.7 μΩ cm from phonons at 300 K, as the inverse of its mean conductivity. It is 42.0 in the plane of a and b, and 285 along c. The mean free path, weighted by the current, is 4.52 nm.", "Carriers, in PBEsol: those of each spin have a plasma energy of 2.10 eV and 0.25 states per eV per atom, with λ = 0.40 and λ_tr = 0.49. λ_tr counts each collision by how much it turns the current.", "The two spins conduct alike along every direction, so the current isn't polarised.", "By Drude's formula, the resistivity is scaled from the plasma energies on the Fermi surface's mesh to the converged ones. On half as many points along each axis of that mesh, it differs by up to 1%. For a spin that carries much of the current, the density of states on the mesh for the Fermi surface is 18% below the converged one, so λ is probably about as much too low. The phonons' own mesh wasn't refined. At q = (0, 0, 0.5) and q = (0.5, 0, 0.5) in the reciprocal axes of the cell that is given, where a distortion would double the primitive cell, the phonons are merely interpolated, so an instability there could be missed.", "The remaining notes are on the crystal's structure and ground state.", "DFT often gives a metal weak moments that the real one lacks, so this one's may not be real."], "on_the_method": {"known_error": "It leaves out magnons and disorder of the spins, and in our tests it gave 0.24 to 0.79 times the measured resistivities of seven magnets that are ordered at 300 K, and Fe's current a polarisation of 21%, against 77% measured in a film (arXiv:2412.20531). Those runs had passed the checks that this one failed."}}, "run_times": {"this_property": ["PBEsol single point, 2 runs (16 atoms, spin-polarised): 8 s (49 k-points) and 37 s (512 k-points) on 4 vCPUs (AMD EPYC).", "PBEsol relaxation (16 atoms, 288 k-points, spin-polarised, 6 steps): 14 s on 16 vCPUs (AMD EPYC).", "PBEsol DFPT electron–phonon coupling with its ground state and Boltzmann resistivity (16 atoms, 432 k-points, 16-point q-mesh, 8,192-point fine k- and q-mesh, spin-polarised): 4.1 h on 60 vCPUs (Intel Xeon).", "Together these used 246 vCPU-hours."]}}